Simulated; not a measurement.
{"formula": "K2S", "space_group": "Fm-3m", "property": "relaxed structure and ground state", "method": {"name": "MS2", "program": "VASP 6.6.1", "in_general": "The crystal is relaxed with density functional theory in VASP, a plane-wave PAW code, using MS2, a meta-GGA functional, with spin. DFT starts from a learned potential's guess (PET-MAD or PET-OMat) where that lies near the starting structure, and from the starting structure too where the guess goes far. A few collinear magnetic orders are tried wherever a moment survives, and the relaxation keeps the starting symmetry unless such an order lowers it. All this is at 0 K, for perfectly ordered crystals, without zero-point energy, spin–orbit coupling, a Hubbard U or long-range dispersion forces. VASP gives the energies, forces and stresses, and our own optimiser moves the atoms and the cell, with the stress corrected for the finite cutoff. In our tests, runs on one structure settled in states up to 0.17 eV per atom apart, and volumes were up to 8% too small."}, "values": {"volume_Å3_per_atom": 33.55, "density_g_per_cm3": 1.82, "formation_energy_eV_per_atom": -1.172, "band_gap_eV": 2.77, "least_direct_gap_eV": 2.95, "magnetic_order": "none"}, "structure": {"cell": {"a": 7.384}, "sites": [["K", "8c", 0.25, 0.25, 0.25], ["S", "4a", 0, 0, 0]], "relaxed_in": "MS2", "starting_structure": "a measured one from the Crystallography Open Database", "before_relaxation": {"space_group": "Fm-3m", "cell": {"a": 7.391}, "sites": [["K", "8c", 0.25, 0.25, 0.25], ["S", "4a", 0, 0, 0]]}}, "measured": ["Measured at an unlisted temperature: a = 7.391 Å (Zintl et al., Zeitschrift für Elektrochemie und angewandte physikalische Chemie 40, 588, 1934; COD 1011375). Cells that old were often given in kX units, and so may be 0.2% too short. The relaxed volume is 0.3% smaller."], "notes_on_the_results": {"notes": ["Relaxed K₂S: space group Fm-3m, 3 atoms in the primitive cell, 33.55 Å³ per atom, 1.82 g/cm³", "Neighbours: K has 4 S at 3.20 Å [KS₄ tetrahedron]. S has 8 K at 3.20 Å [SK₈ cube]. The shortest K–K distance is 3.69 Å.", "Formation energy: −1.172 eV per atom, from bcc K (space group Im-3m) and orthorhombic S₈ (space group Fddd).", "Magnetism: no moments survive from a start with parallel spins.", "Band gap (MS2): 2.77 eV, indirect, from X to Γ. The least direct gap is 2.95 eV, at Γ."]}, "run_times": {"this_calculation": ["VASP, MS2 single point, 2 runs (3 atoms): 35 s (6×6×6 k-mesh) and 45 s (4×4×4 k-mesh, spin-polarised, light settings) on 4 vCPUs (AMD EPYC).", "The learned potential PET-OMat, finite-difference Hessian to precondition DFT's relaxation (3 atoms): 14 s on 4 vCPUs (Intel Xeon).", "VASP, MS2 relaxation (3 atoms, 4×4×4 k-mesh, 3 steps): 48 s on 4 vCPUs (AMD EPYC).", "VASP, MS2 single point with band energies (3 atoms, 5×5×5 k-mesh, bands at 34 k-points): 58 s on 4 vCPUs (AMD EPYC).", "Together these used 13 vCPU-minutes."]}}